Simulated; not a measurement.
{"formula": "Mg3Cd", "space_group": "P6_3/mmc", "property": "relaxed structure and ground state", "method": {"name": "AM05", "program": "VASP 6.6.1", "in_general": "The crystal is relaxed with density functional theory in VASP, a plane-wave PAW code, using AM05, a GGA functional, with spin. DFT starts from a learned potential's guess (PET-MAD or PET-OMat) where that lies near the starting structure, and from the starting structure too where the guess goes far. A few collinear magnetic orders are tried wherever a moment survives, and the relaxation keeps the starting symmetry unless such an order lowers it. All this is at 0 K, for perfectly ordered crystals, without zero-point energy, spin–orbit coupling, a Hubbard U or long-range dispersion forces. VASP gives the energies, forces and stresses, and our own optimiser moves the atoms and the cell, with the stress corrected for the finite cutoff."}, "structure": {"cell": {"a": 6.244, "c": 5.049}, "sites": [["Mg", "6h", 0.8318, 0.6636, 0.25], ["Cd", "2c", "1/3", "2/3", 0.25]], "relaxed_in": "AM05", "starting_structure": "a calculated one from the Materials Project", "before_relaxation": {"space_group": "P6_3/mmc", "cell": {"a": 6.3, "c": 4.947}, "sites": [["Mg", "6h", 0.8325, 0.665, 0.25], ["Cd", "2c", "1/3", "2/3", 0.25]]}}, "values": {"volume_Å3_per_atom": 21.31, "density_g_per_cm3": 3.61, "formation_energy_eV_per_atom": -0.077, "band_gap_eV": 0.0, "magnetic_order": "none"}, "notes_on_the_results": {"notes": ["Relaxed Mg₃Cd: space group P6_3/mmc, 8 atoms in the primitive cell, 21.31 Å³ per atom, 3.61 g/cm³", "Neighbours: Mg has 4 Cd (2 at 3.09 and 2 at 3.12 Å) and 8 Mg (2 at 3.09, 4 at 3.11 and 2 at 3.15 Å) [anticuboctahedron]. Cd has 12 Mg (6 at 3.09 and 6 at 3.12 Å) [anticuboctahedron].", "Formation energy: −0.077 eV per atom, from hcp Mg (space group P6_3/mmc) and hcp Cd (space group P6_3/mmc).", "Magnetism: no moments survive from a start with parallel spins.", "Band gap (AM05): none, so it is a metal. The density of states at the Fermi level, averaged over about 0.1 eV, is 0.33 per eV per atom."]}, "run_times": {"this_calculation": ["VASP, AM05 single point, 2 runs (8 atoms): 31 s (36 k-points, spin-polarised, light settings) and 67 s (392 k-points) on 16 vCPUs (AMD EPYC).", "The learned potential PET-OMat, finite-difference Hessian to precondition DFT's relaxation, 2 runs (8 atoms): 9 s each on 4 vCPUs (AMD EPYC).", "VASP, AM05 relaxation, 2 runs (8 atoms, 4 steps): 59 s (150 k-points) and 4.4 min (392 k-points) on 16 vCPUs.", "VASP, AM05 single point with band energies (8 atoms, 392 k-points, bands at 92 k-points): 67 s on 16 vCPUs (Intel Xeon).", "Together these used 2.2 vCPU-hours."]}}